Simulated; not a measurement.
{"material": "P6₃/m Si₃N₄(10-10) on Fm-3m Au(100), which rearranged", "what": "A dielectric film's permittivity, and the inverse capacitance of its ideal interface, calculated in r²SCAN+rVV10", "check_against_measurements": "The interface capacitance from this method failed its check against measurements, so it is only an ideal, abrupt interface's and shouldn't be taken for a real device's. On six measured capacitors it did worse than guessing, being about 60 m²/F too low for two of amorphous Al₂O₃, for which sapphire stood in, and from 7 too low to 9 too high for the others. The permittivities were far better than guessing, but also missed the bars that were set beforehand: the static one through a few crystals with soft modes, and the electronic one narrowly.", "cell": {"method": "Both lattices are from r²SCAN+rVV10 in VASP, and the electrode is strained to fit the film. This is the pair's smallest fit, whose faces needn't be those that would grow. The learned potential PET-MAD, with D3's dispersion, relaxed 32 placings and chose the endings and how the two lie. r²SCAN+rVV10 in our DFT code then relaxed the stack to 0.01 eV/Å, within any symmetry that it nearly had, and with the electrode's last 3 Å held where that potential left it. The DFT runs have no spin. It wasn't searched for unstable modes, and nothing tests whether the two would react.", "film": {"bulk_lattice_lengths_A": [7.597, 7.597, 2.903], "atoms": 112, "thickness_between_outer_atoms_A": 24.7, "plane_at_the_interface_before_relaxing": "4 N and 2 Si"}, "electrode": {"bulk_lattice_lengths_A": [4.112, 4.112, 4.112], "atoms": 25, "thickness_between_outer_atoms_A": 8.3, "plane_at_the_interface_before_relaxing": "5 Au", "strain_in_the_plane": "+4.5% and −0.2%"}, "shortest_distance_across": "2.12 Å, from the electrode's Au to the film's N"}, "warnings": ["Some of these results are doubtful; see the notes after them."], "with_frozen_ions": {"method": "r²SCAN+rVV10, with electrons and then holes drawn in by a charged sheet over the film. The ions are frozen.", "program": "our DFT code", "no_value": "The gate changed the filling of the film's own levels by more than our limit, which is 2% of the added carriers, with both electrons and holes. That says nothing of a real stack's leakage, since this functional's gaps are too narrow and the levels may belong to the film's cut faces."}, "bulk_crystal": {"method": "The dielectric response of the film's bulk crystal in r²SCAN+rVV10, along the film's normal, at 0 K and in a fixed cell", "program": "our DFT code", "known_error": "Against measurements, the electronic value was 5% too high on average (41 crystals). The static one was a median of 5% off (43), but up to 60% too high where a mode is soft, and over three times too high in rutile.", "pressure_at_this_lattice_GPa": 0.1, "static_permittivity": 7.77, "electronic_permittivity": 4.01}, "structure": {"about": "As relaxed above. The first 112 atoms are the film's.", "cell_in_the_plane_A": [[2.903, 0.0], [0.0, 15.194]], "symbols": "Si N N N Si Si N N Si Si N N N Si Si N N N Si Si N N Si Si N N N Si Si N N N Si Si N N Si Si N N N Si Si N N N Si Si N N Si Si N N N Si Si N N N Si Si N N Si Si N N N Si Si N N N Si Si N N Si Si N N N Si Si N N N Si Si N N Si Si N N N Si Si N N N Si Si N N Si Si N N N Si Au Au Au Au Au Au Au Au Au Au Au Au Au Au Au Au Au Au Au Au Au Au Au Au Au", "positions_A": "0.73 3.13 40.19; 2.18 7.19 40.56; 2.18 2.44 40.67; 0.73 4.78 39.97; 2.18 5.77 39.75; 2.18 0.94 39.69; 0.73 1.48 38.72; 2.18 6.14 38.04; 0.73 6.20 37.13; 0.73 1.62 36.93; 2.18 2.47 36.50; 0.73 4.82 36.11; 0.73 0.05 36.19; 2.18 4.01 35.66; 0.73 7.42 34.47; 2.18 3.80 33.96; 2.18 6.60 33.98; 0.73 1.39 33.75; 2.18 2.22 33.27; 2.18 5.20 32.94; 0.73 5.24 31.99; 2.18 2.41 31.56; 0.73 2.44 30.61; 0.73 5.41 30.26; 2.18 6.25 29.82; 0.73 1.04 29.60; 0.73 3.82 29.59; 2.18 0.23 29.10; 0.73 3.61 27.87; 2.18 7.61 27.38; 2.18 2.80 27.38; 0.73 5.19 27.17; 2.18 6.02 26.70; 2.18 1.41 26.34; 0.73 1.45 25.39; 2.18 6.18 24.98; 0.73 6.22 24.02; 0.73 1.63 23.66; 2.18 2.46 23.21; 0.73 4.84 22.98; 0.73 0.03 23.01; 2.18 4.04 22.47; 0.73 7.39 21.27; 2.18 3.82 20.75; 2.18 6.59 20.76; 0.73 1.40 20.60; 2.18 2.21 20.11; 2.18 5.21 19.70; 0.73 5.25 18.75; 2.18 2.31 18.39; 0.73 2.39 17.43; 0.73 5.29 16.99; 2.18 6.15 16.50; 0.73 0.96 16.41; 0.73 3.72 16.41; 2.18 0.15 15.97; 0.73 10.72 40.19; 2.18 14.78 40.56; 2.18 10.04 40.68; 0.73 12.37 39.97; 2.18 13.37 39.75; 2.18 8.54 39.69; 0.73 9.08 38.72; 2.18 13.73 38.04; 0.73 13.80 37.13; 0.73 9.22 36.93; 2.18 10.07 36.50; 0.73 12.42 36.10; 0.73 7.65 36.19; 2.18 11.60 35.66; 0.73 15.02 34.46; 2.18 11.39 33.95; 2.18 14.20 33.98; 0.73 8.99 33.74; 2.18 9.81 33.27; 2.18 12.80 32.93; 0.73 12.83 31.99; 2.18 10.00 31.55; 0.73 10.03 30.60; 0.73 13.01 30.25; 2.18 13.85 29.81; 0.73 8.63 29.59; 0.73 11.42 29.58; 2.18 7.82 29.09; 0.73 11.20 27.86; 2.18 15.22 27.39; 2.18 10.39 27.36; 0.73 12.79 27.17; 2.18 13.63 26.71; 2.18 8.99 26.34; 0.73 9.01 25.39; 2.18 13.83 25.00; 0.73 13.85 24.05; 0.73 9.20 23.67; 2.18 10.04 23.24; 0.73 12.44 23.06; 0.73 7.60 23.00; 2.18 11.64 22.55; 0.73 15.01 21.29; 2.18 11.43 20.84; 2.18 14.20 20.81; 0.73 9.00 20.63; 2.18 9.83 20.18; 2.18 12.80 19.78; 0.73 12.83 18.84; 2.18 10.04 18.48; 0.73 10.08 17.53; 0.73 12.91 17.09; 2.18 13.78 16.66; 0.73 8.52 16.71; 0.73 11.36 16.45; 2.18 7.83 16.12; 2.18 5.66 6.00; 0.73 4.14 7.95; 2.18 5.65 9.83; 0.73 4.18 11.76; 2.18 5.77 13.68; 2.18 2.62 6.00; 0.73 1.10 7.95; 2.18 2.53 9.92; 0.73 1.42 12.17; 0.73 3.33 14.32; 2.18 14.78 6.00; 0.73 13.26 7.95; 2.18 14.80 10.15; 0.73 13.01 12.01; 2.18 14.75 13.68; 2.18 11.74 6.00; 0.73 10.22 7.95; 2.18 11.78 9.89; 0.73 10.19 11.85; 0.73 11.21 14.33; 2.18 8.70 6.00; 0.73 7.18 7.95; 2.18 8.74 9.86; 0.73 7.21 11.73; 2.18 8.60 13.84"}, "notes_on_the_results": {"warnings": ["The electrode's bonds have changed by 0.25 Å rms since it was joined, so it may no longer have the named structure."]}, "run_times": ["structure search with the learned potential PET-MAD and D3 (137 atoms): 365 s on 16 vCPUs (AMD EPYC).", "r²SCAN+rVV10 relaxation of the stack in our DFT code (137 atoms): 474 s on 16 vCPUs (AMD EPYC).", "r²SCAN+rVV10 gating of the stack with frozen ions in our DFT code, 2 runs (137 atoms): 627 to 703 s each on 16 vCPUs (AMD EPYC).", "r²SCAN+rVV10 dielectric response of the bulk crystal in our DFT code (14 atoms): 41 s on 16 vCPUs (AMD EPYC)."]}